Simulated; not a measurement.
{"material": "amorphous Si₁₃Se₈₇", "nominal_atomic_percent": {"Se": 87.0, "Si": 13.0}, "how_its_cells_were_made": "A learned potential (a NEP) cooled 6 melts of about 100 atoms (starting temperature 1200 K) at 0.7 K/ps, under 0.3 GPa, and another, PET-MAD, annealed them. VASP, in r²SCAN+rVV10 without spin, then relaxed each glass's atoms and volume at 0 K. The melts were cooled under a load, which was chosen to bring six trial glasses near their measured densities. So fast a quench leaves more disorder than a real glass has, and the composition may really crystallise or unmix.", "cell": "Number 3 of 6. One cell's values scatter about the glass's.", "atoms_in_the_cell": {"Se": 87, "Si": 13}, "structure": {"method": "A learned potential's quench, last relaxed in r²SCAN+rVV10 by our DFT code.", "cubic_cell_side_angstrom": 14.455, "positions_angstrom": {"Se": [[1.98, 3.58, 12.47], [11.42, 1.19, 8.42], [8.23, 10.79, 14.01], [3.31, 0.34, 2.07], [2.67, 7.09, 8.24], [14.31, 8.92, 10.58], [10.29, 0.49, 4.01], [7.19, 2.59, 3.02], [14.16, 0.12, 4.53], [13.42, 12.42, 4.33], [3.68, 13.35, 12.93], [1.48, 10.28, 12.98], [11.36, 0.68, 11.86], [10.39, 4.49, 3.27], [12.55, 2.85, 14.09], [5.68, 9.55, 8.04], [4.99, 11.6, 1.53], [0.33, 0.23, 11.25], [9.48, 3.72, 10.07], [12.6, 4.55, 7.56], [0.42, 8.13, 5.03], [7.85, 9.9, 3.24], [3.35, 9.03, 13.76], [9.15, 4.15, 1.2], [11.13, 9.02, 8.72], [14.0, 11.37, 6.42], [3.96, 8.18, 2.6], [5.85, 12.54, 5.16], [5.57, 2.46, 8.39], [2.52, 13.45, 3.74], [1.69, 12.23, 6.71], [1.37, 6.42, 3.77], [11.38, 9.48, 12.63], [5.02, 7.39, 11.06], [8.31, 3.98, 6.37], [10.13, 7.14, 7.88], [4.83, 5.28, 6.01], [1.15, 5.74, 12.69], [8.1, 12.31, 5.99], [6.87, 7.14, 14.36], [12.56, 5.08, 0.29], [1.51, 3.8, 6.18], [5.1, 0.64, 11.92], [8.95, 14.44, 5.96], [2.2, 0.06, 14.21], [10.95, 11.32, 2.03], [2.89, 10.4, 9.97], [13.17, 3.56, 11.0], [3.88, 3.76, 2.58], [0.07, 9.84, 0.32], [9.71, 7.78, 5.56], [9.31, 12.75, 9.72], [4.22, 3.93, 13.25], [14.18, 2.83, 7.34], [12.49, 1.64, 1.73], [9.28, 4.45, 12.3], [3.86, 5.19, 0.7], [4.42, 9.42, 4.56], [1.39, 11.09, 1.9], [8.0, 0.29, 9.7], [6.22, 11.63, 11.2], [12.11, 1.41, 5.1], [5.76, 1.77, 4.8], [7.87, 13.51, 2.15], [1.34, 14.37, 7.63], [2.01, 2.39, 2.59], [10.05, 7.75, 1.26], [13.01, 8.69, 3.65], [12.73, 12.2, 9.73], [7.55, 3.18, 13.21], [6.95, 14.18, 0.05], [7.19, 6.27, 3.52], [9.47, 8.27, 11.93], [13.04, 7.84, 12.23], [11.38, 12.75, 0.16], [6.15, 6.13, 9.41], [2.15, 14.2, 9.87], [4.89, 13.32, 8.41], [3.49, 3.46, 8.92], [13.41, 8.36, 8.46], [13.84, 12.59, 11.78], [8.64, 1.02, 13.56], [11.29, 9.4, 5.08], [0.27, 4.4, 4.23], [13.19, 14.02, 0.91], [0.39, 5.68, 0.46], [13.09, 5.54, 9.64]], "Si": [[4.29, 5.49, 8.22], [8.68, 11.4, 1.72], [4.07, 8.55, 9.33], [6.08, 3.39, 6.33], [8.29, 4.3, 4.1], [11.34, 2.41, 10.35], [4.93, 11.25, 9.34], [8.68, 8.53, 14.06], [3.36, 10.01, 1.38], [8.28, 6.31, 1.51], [11.22, 13.92, 9.92], [6.06, 13.73, 10.36], [5.83, 10.91, 3.56]]}}, "density": {"method": "The volume that VASP's r²SCAN+rVV10 gave after the learned potential's quench.", "known_error": "It was about 4% under the measured density in 32 chalcogenide glasses and films.", "g_per_cm3": 3.98}, "thermal_conductivity": {"method": "Calculated by the harmonic theory of Allen and Feldman, in r²SCAN+rVV10 without spin, by our plane-wave PAW DFT code. That relaxed the cell's atoms again at its volume, to 0.003 eV/Å, and found its force constants by perturbation theory, at 300 eV and Γ. They were interpolated to 4×4×4 wavevectors, with the long-ranged forces of the Born charges. A mode's diffusivity sums its couplings to the others by the heat flux, and we gave that sum's delta function a Gaussian's standard deviation of 0.39 meV, which is four spacings of the lower half of the modes. The modes have Bose–Einstein statistics, and the structure is frozen at every temperature. Anharmonicity, the long free paths of sound waves, any electrons' heat and a film's interfaces are left out.", "known_error": "It usually reads low, and it failed its check on changes. For about 35 chalcogenide glasses and films at room temperature, it gave a median of about 0.75 of the measured value, and 0.6 to 1.15 for eight in ten. Most bulk selenides read about 0.7, as did Ge₂Sb₂Te₅, the best-measured film, while one laboratory's films and two Te-rich glasses mostly read high. It followed the changes among bulk Ge–Ga–Se glasses, but among like tellurides it did worse than assuming none. Other temperatures are unchecked, and many such glasses soften or crystallise below 600 K.", "at_300_k_w_per_m_k": 0.122, "along_x_y_and_z_at_300_k_w_per_m_k": [0.114, 0.126, 0.126], "by_temperature_w_per_m_k": {"100 K": 0.112, "150 K": 0.117, "200 K": 0.12, "250 K": 0.121, "300 K": 0.122, "400 K": 0.123, "500 K": 0.123, "600 K": 0.124}}, "dielectric_response": {"method": "Perturbation theory in r²SCAN+rVV10 by our DFT code, on one shifted k-point, with the ions' part from the harmonic modes at Γ. One soft mode can dominate that part in a cell.", "known_error": "These weren't checked against measurements, and defect levels in a quenched cell's gap can inflate them. In 99 chalcogenide cells the electronic constant was a median 6% above that of a method in VASP, and the static one 9%. In this cell, the program warned that the k-points may be too few for this response.", "electronic_dielectric_constant": 6.46, "static_dielectric_constant": 8.77, "mean_born_charges_e": {"Se": -0.34, "Si": 2.29}}, "run_times": ["r²SCAN+rVV10 relaxation, perturbation theory with a field and Allen–Feldman sums in our DFT code (100 atoms): 1,361 s on 16 vCPUs (AMD EPYC)."]}